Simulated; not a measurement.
{"formula": "RbHfSe3", "space_group": "C2/m", "property": "effective masses", "method": {"name": "r²SCAN+rVV10 without spin–orbit coupling or phonons, as the bare bands' conductivity masses, averaged over each edge's carriers at 300 K", "program": "The DFT code and BoltzTraP2 26.3.1"}, "notes": ["A carrier's mass is the harmonic mean over directions.", "The distance to the next band is the least at one k-point, among the states within 0.1 eV of the edge.", "Values are capped at 50 mₑ. A heavier mass is only rough, and the interpolation's noise can make it far too light.", "Coordinates of k are in the reciprocal axes of the conventional cell."], "caution": "Some of these results are doubtful; see the notes after them.", "structure": {"cell": {"a": 17.386, "b": 3.876, "c": 10.066, "beta": 118.87}, "sites": [["Rb", "4i", 0.1042, 0, 0.2707], ["Hf", "4i", 0.3151, 0, 0.1947], ["Se", "4i", 0.1482, 0, 0.9608], ["Se", "4i", 0.2168, 0, 0.6631], ["Se", "4i", 0.4863, 0, 0.3743]], "relaxed_in": "r²SCAN+rVV10", "starting_structure": "a calculated one from the Alexandria database"}, "values": {"electron_mass_mₑ": 1.8, "electron_masses_by_direction_mₑ": {"along b": 1.0, "at 20° from the normal to the ab plane": 1.6, "along [10−1]": 23}, "electron_density_of_states_mass_mₑ": 4.4, "effective_density_of_conduction_states_at_300_K_per_cm3": 2.3e+20, "conduction_bottom_at": "zone-boundary point k = (0.5, 0.5, 0)", "distance_to_the_next_conduction_band_eV": 0.4, "hole_mass_mₑ": 0.63, "hole_masses_by_direction_mₑ": {"along b": 0.36, "at 24° from the normal to the ab plane": 0.5, "at 2° from [10−1]": "over 50"}, "hole_density_of_states_mass_mₑ": 1.5, "effective_density_of_valence_states_at_300_K_per_cm3": 4.4e+19, "valence_top_at": "zone-boundary point k = (0, 0, 0.5)", "distance_to_the_next_valence_band_eV": 1.25}, "ground_state": {"method": "r²SCAN+rVV10", "program": "dft", "energy_above_hull_meV_per_atom": 65, "magnetic_order": "none"}, "notes_on_the_results": {"notes": ["Holes, whose edge lies at the zone-boundary point k = (0, 0, 0.5): 0.36 mₑ along b, 0.50 at 24° from the normal to the ab plane and 220 at 2° from [10−1], with a harmonic mean of 0.63. Their density-of-states mass, with all bands and valleys, is 1.46 mₑ. At the edge's own wavevector, the next band lies 1.40 eV lower. Among the states within 0.1 eV of the edge, that vertical distance falls to about 1.25 eV.", "The gap of these bands, 0.29 eV, is well under HSE06's with spin–orbit coupling, 0.77, so their edges may be other states than the real ones, or have other shapes.", "The remaining notes are on the crystal's structure and ground state.", "In r²SCAN+rVV10, a gap as narrow as this crystal's is often half the real one, or less."], "on_the_method": {"known_error": "These bands' gap is far from HSE06's, which our tests don't cover, and a light band's mass can then be off by a factor of two or more."}}, "run_times": {"this_property": ["r²SCAN+rVV10 single point with band energies, 6 runs (10 atoms, 81 k-points): from 14 s (bands at 294 k-points) to 23 s (bands at 320 k-points) on 16 vCPUs, summing to 1.8 min.", "BoltzTraP2, band interpolation and Boltzmann transport (10 atoms, 3 bands, 638 irreducible k-points): 22 s on 4 vCPUs (Intel Xeon).", "Together these used 31 vCPU-minutes."]}}